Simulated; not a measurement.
{"material": "amorphous Bi₆₄La₂₁Nb₁₅ oxide", "family": "optical oxide films and glasses", "design": {"base": "Bi", "second": "Nb", "second_percent": 15, "third": "La", "third_percent": 21, "fourth": null, "fourth_percent": 0}, "nominal_atomic_percent": {"Bi": 24.15, "La": 7.92, "Nb": 5.66, "O": 62.26}, "method": "One cell of this glass, which learned potentials quenched from the melt and DFT then relaxed. One cell's values scatter about the glass's. Springs kept the hot anions from pairing. So fast a quench leaves more disorder than a real glass has, and the composition may really crystallise or unmix. VASP then calculated the cells in r²SCAN+rVV10 at one k-point, without spin. A cell counts as relaxed if no force is over 0.15 eV/Å. A learned potential proposes how the ions follow a strain or a field, and directions in which it slides are pinned. That can leave one cell's modulus a fifth too high. The moduli are Voigt's averages, an upper bound. Neighbours are counted within 1.32 times the cation's usual distance to its three nearest anions, and their means are over the cations. The mean bond length averages each kind of bond's median. The formation energy is from the elements' crystals and molecules, whose runs had their own cutoff and k-meshes, with no correction. The electrons' responses are plain r²SCAN's. The spectrum is of independent electrons on a finer mesh, with the empty bands raised by HSE06's shift. Tauc's line is fitted where α is 30,000 to 200,000 per cm, and no gap is given where it ends well below the cells' lowest transitions. The index is at 633 nm, from ε∞ in a finite field, with that spectrum's dispersion.", "check_against_measurements": {"summary": "Against measurements on dense films and bulk glasses of oxides and oxynitrides, this method's mean error, and its root-mean-square error in a change, were: density 1% low and 5% (45 cases); Young's modulus 18% low and 21% (29 cases); index 1% high and 3% (34 cases); dielectric constant κ 3% low and 37% (76 cases); Tauc gap 13% low and 23% (31 cases, and 1 with no value). Over amorphous materials of all sorts, they were 1% high and 2% for 50 bond lengths, and 1% high and 13% for 53 coordination numbers. No formation energy or thermal conductivity was compared.", "properties": {"density": {"bar": "met", "least_change_taken_as_resolved": "12%"}, "Young's modulus": {"bar": "missed, with an error in a change of 21% (23% among films), against a bar of 11% and 64% for predicting no change", "least_change_taken_as_resolved": "26%"}, "refractive index": {"bar": "missed, with an error in a change of 4.1% among films, against a bar of 3.5% and 19% for predicting no change", "least_change_taken_as_resolved": "7%"}, "dielectric constant κ": {"bar": "missed, with an error in a change of 37% (45% among films), against a bar of 15% and 90% for predicting no change", "least_change_taken_as_resolved": "57%"}, "Tauc gap": {"bar": "missed, with an error in a change of 23%, against a bar of 9% and 39% for predicting no change", "least_change_taken_as_resolved": "26%"}, "mean bond length": {"bar": "missed, with an error in a change of 2.7% among films, against a bar of 2% and 22% for predicting no change", "least_change_taken_as_resolved": "4%"}, "mean coordination number": {"bar": "missed, with an error in a change of 13% (15% among films), against a bar of 10% and 69% for predicting no change", "least_change_taken_as_resolved": "17%"}}}, "atoms_in_the_cell": {"Bi": 25, "La": 8, "Nb": 5, "O": 62}, "density_g_per_cm3": 6.675, "youngs_modulus_gpa": 37.739, "mean_coordination": 5.368, "mean_bond_length_angstrom": 2.297, "formation_energy_ev_per_atom": -2.06, "bulk_modulus_gpa": 26.469, "shear_modulus_gpa": 14.948, "failures": [], "structure_from_the_learned_potential": {"cubic_cell_side_angstrom": 12.924, "positions_angstrom": {"Bi": [[10.685, 5.672, 7.079], [5.114, 2.138, 3.069], [0.181, 1.067, 10.176], [11.786, 4.015, 3.352], [3.383, 11.65, 5.577], [6.043, 9.599, 9.153], [6.209, 9.095, 3.278], [7.412, 6.142, 5.065], [7.26, 6.26, 8.85], [12.433, 8.711, 6.917], [3.335, 7.959, 5.28], [6.04, 3.181, 12.536], [0.163, 2.681, 6.627], [1.411, 5.915, 7.432], [0.708, 6.553, 11.512], [10.463, 7.769, 3.7], [11.056, 8.374, 0.534], [9.233, 1.344, 9.955], [12.663, 0.248, 1.018], [12.122, 3.653, 12.252], [9.342, 1.875, 1.516], [4.828, 6.2, 1.749], [1.666, 9.004, 9.225], [0.584, 10.106, 3.703], [3.186, 3.502, 10.216]], "La": [[9.109, 4.867, 11.602], [3.925, 9.189, 12.823], [6.295, 12.574, 12.751], [2.239, 3.11, 1.068], [7.484, 8.535, 12.373], [10.441, 7.878, 10.057], [0.574, 10.33, 12.311], [1.165, 6.685, 2.224]], "Nb": [[3.563, 12.104, 10.107], [2.808, 4.188, 4.293], [9.605, 11.439, 12.518], [3.289, 12.256, 1.651], [4.219, 6.638, 10.363]], "O": [[1.955, 3.258, 5.79], [5.809, 10.011, 11.182], [3.055, 2.407, 3.15], [1.856, 8.164, 6.941], [2.669, 10.902, 11.236], [4.952, 0.094, 10.927], [9.31, 5.821, 9.194], [3.273, 12.238, 3.496], [0.731, 4.975, 0.283], [1.865, 8.45, 3.788], [1.063, 2.689, 11.16], [3.722, 3.621, 12.191], [11.773, 3.808, 5.462], [7.465, 1.547, 0.738], [2.773, 8.039, 10.813], [12.695, 2.316, 0.954], [3.221, 7.372, 1.107], [11.701, 6.056, 3.014], [10.361, 0.262, 0.576], [8.158, 2.853, 10.702], [7.614, 8.17, 9.735], [11.997, 9.231, 4.936], [4.115, 11.102, 8.664], [12.584, 6.613, 6.341], [10.043, 3.518, 0.479], [9.113, 7.168, 11.886], [0.12, 4.154, 8.038], [9.561, 9.976, 11.363], [12.101, 8.579, 2.392], [11.516, 6.069, 11.304], [1.982, 0.57, 0.961], [1.497, 10.861, 5.531], [8.112, 10.994, 0.538], [12.767, 9.299, 10.405], [5.03, 7.365, 3.64], [10.587, 7.781, 7.63], [4.742, 11.193, 0.898], [4.663, 0.78, 1.336], [9.431, 8.178, 1.803], [5.975, 8.482, 1.263], [4.602, 4.017, 4.573], [4.367, 9.952, 4.997], [3.069, 5.088, 2.451], [2.172, 10.747, 1.184], [12.868, 12.728, 11.873], [11.103, 2.012, 10.634], [8.716, 12.716, 11.346], [7.222, 7.026, 6.917], [2.321, 5.896, 4.955], [2.507, 5.474, 10.224], [0.546, 7.165, 8.993], [4.978, 4.968, 9.908], [5.191, 7.166, 11.804], [7.067, 4.934, 12.622], [7.792, 7.926, 4.088], [4.847, 7.78, 8.978], [0.62, 8.068, 0.196], [9.508, 5.891, 5.287], [0.897, 4.093, 3.15], [11.256, 10.674, 0.397], [5.307, 3.564, 1.596], [2.323, 0.435, 9.566]]}}, "structure_relaxed_by_dft": {"cubic_cell_side_angstrom": 12.469, "positions_angstrom": {"Bi": [[10.244, 5.46, 7.184], [5.556, 1.828, 2.802], [0.079, 1.372, 9.964], [11.668, 3.363, 3.923], [3.645, 11.394, 5.63], [5.885, 9.363, 8.433], [6.117, 9.087, 3.258], [6.654, 5.941, 4.833], [6.883, 5.73, 8.18], [12.016, 8.237, 5.758], [3.316, 7.838, 5.369], [5.955, 3.414, 11.9], [1.07, 1.924, 6.718], [1.125, 5.334, 6.951], [0.475, 6.243, 10.61], [9.674, 6.554, 3.561], [10.573, 7.615, 0.452], [8.922, 1.529, 9.588], [12.046, 0.092, 1.447], [11.729, 3.563, 0.114], [8.919, 1.914, 1.807], [4.86, 6.125, 1.785], [1.828, 9.313, 8.245], [0.408, 9.41, 2.654], [2.967, 3.256, 9.753]], "La": [[8.902, 4.992, 11.153], [3.139, 8.768, 12.466], [6.071, 11.969, 12.158], [2.668, 2.985, 1.215], [6.86, 8.058, 11.724], [10.199, 8.238, 9.224], [0.066, 10.256, 11.103], [1.2, 6.031, 2.695]], "Nb": [[3.554, 11.948, 9.548], [3.333, 3.855, 4.532], [9.453, 11.207, 12.079], [3.014, 11.855, 1.656], [3.785, 6.687, 9.696]], "O": [[2.717, 3.073, 6.244], [5.687, 10.006, 10.443], [3.504, 2.205, 3.49], [1.45, 7.613, 6.986], [2.466, 10.816, 10.575], [4.724, 0.531, 10.533], [9.193, 5.945, 8.97], [3.014, 11.442, 3.433], [0.993, 4.532, 0.873], [1.661, 8.172, 3.926], [1.353, 2.581, 11.147], [3.843, 3.809, 11.697], [12.252, 3.492, 6.145], [7.04, 1.147, 1.162], [2.08, 7.804, 10.31], [11.554, 2.169, 1.905], [3.029, 6.931, 1.25], [11.26, 5.127, 2.795], [9.785, 0.136, 1.074], [7.786, 3.167, 9.99], [6.999, 7.66, 9.217], [11.194, 8.085, 3.58], [4.271, 11.096, 8.018], [12.148, 6.141, 5.513], [9.251, 3.249, 0.299], [9.08, 7.539, 11.324], [0.908, 2.938, 8.538], [10.109, 10.55, 10.451], [0.588, 8.015, 1.159], [11.012, 5.593, 12.097], [1.72, 0.785, 1.303], [2.089, 10.135, 6.129], [7.921, 10.287, 0.077], [12.249, 9.655, 8.73], [4.857, 7.329, 3.711], [10.253, 7.615, 6.869], [4.29, 10.736, 0.742], [4.397, 0.789, 1.302], [8.903, 6.75, 1.664], [5.63, 8.243, 1.261], [5.112, 4.015, 4.839], [4.817, 9.754, 5.124], [3.3, 4.809, 2.778], [1.642, 10.584, 0.997], [12.012, 0.124, 11.812], [10.717, 2.519, 10.205], [8.385, 0.216, 11.194], [5.773, 6.711, 6.549], [2.571, 5.634, 5.19], [2.33, 5.309, 9.502], [12.003, 6.25, 8.685], [4.859, 5.262, 9.205], [4.583, 7.234, 11.249], [6.726, 5.391, 11.934], [7.584, 7.879, 4.167], [4.142, 8.058, 8.415], [11.767, 8.065, 10.977], [8.236, 5.409, 6.268], [1.212, 3.589, 3.627], [10.937, 10.317, 0.514], [5.403, 3.488, 1.558], [2.389, 0.645, 8.776]]}}, "run_times": ["melt and quench on the learned potential PET-MAD-S 1.6 (with VASP's single points, to correct its pressure), 6 runs (100 to 101 atoms): 7,273 to 9,063 s each on 4 vCPUs (AMD EPYC).", "r²SCAN+rVV10 relaxation in VASP, 6 runs (100 to 101 atoms): 1,715 to 11,947 s each on 16 vCPUs (AMD EPYC).", "r²SCAN response to a field in VASP, with no result: 9,023 s on 16 vCPUs (AMD EPYC).", "r²SCAN+rVV10 elastic constants in VASP, 6 runs (100 to 101 atoms): 1,205 to 3,966 s each on 16 vCPUs (AMD EPYC).", "HSE06 levels in VASP, 4 runs (100 to 101 atoms): 366 to 454 s each on 16 vCPUs (AMD EPYC).", "r²SCAN optical spectrum in VASP, 4 runs (100 to 101 atoms): 754 to 2,555 s each on 16 vCPUs (AMD EPYC, Intel Xeon).", "r²SCAN response to a field in VASP, 3 runs (100 to 101 atoms): 3,928 to 5,074 s each on 16 vCPUs (AMD EPYC).", "r²SCAN response to a field in VASP (again, by damped steps, as the Born charges had missed their sum rule), with no result: 7,376 s on 16 vCPUs (AMD EPYC).", "r²SCAN+rVV10 force constants in VASP, 3 runs (100 to 101 atoms): 807 to 1,144 s each on 16 vCPUs (AMD EPYC).", "r²SCAN response to a field in VASP (again, by damped steps, as the Born charges had missed their sum rule), 2 runs (101 atoms): 5,382 to 5,817 s each on 16 vCPUs (AMD EPYC)."]}